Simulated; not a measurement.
{"material": "Pmn2₁ WTe₂(001) on Pm-3m TiRu(110)", "family": "joints between two conductors", "design": {"substrate": "TiRu", "film": "WTe2", "fit": 1}, "method": "One abrupt interface between two stoichiometric slabs in vacuum, at 0 K, with the film strained to the substrate. Indices are on the axes of each space group's standard setting. Each crystal was relaxed beforehand in r²SCAN+rVV10 in VASP. The learned potential PET-MAD ranked its faces and endings, and with D3 chose the arrangement, and but for magnetic metals and some other magnets set the film's thinning and inner displacements and each slab's far face, which DFT holds as they are. r²SCAN+rVV10 in our DFT code (PAW, 480 eV, dipole correction) relaxed up to 6 Å on each side of the interface, and the same atoms of each slab alone, for up to three pairs of endings. The values are those of the pair with the highest work of separation less the cost of its two cuts, which is the potential's less what the bare slabs gain in DFT.", "check_against_measurements": {"summary": "The works were compared with published values for 30 pairs. The 6 pairs of solid elements, whose values rest on estimated surface energies, were 0.27 J/m² off (root mean square), but the 24 of a metal on a carbide, nitride or boride, mostly measured as liquid drops and then raised by 28% (the median by which the solid metals' calculated surface energies exceed their liquids' measured surface tensions), were 1.3 J/m² too high on average, and their differences hardly beat predicting none (1.15 against 1.26 J/m²). The work functions of 41 faces, nearly all of elements, were 0.31 eV off, and 0.11 eV too low on average. Works between other compounds, and the distance, are unchecked. About a fifth of the library was added after this comparison: most of its magnets, ordered alloys and semimetals, every crystal of over 24 atoms, and those with Pr, Nd or a noble gas.", "properties": {"work of separation": {"bar": "missed, with an error in a change of 1.18 J/m², against a bar of 0.45 and 1.44 for predicting no change", "least_change_taken_as_resolved": "1.45 J/m²"}, "contact potential": {"bar": "missed, with an error in a change of 0.41 eV, against a bar of 0.30 and 0.82 for predicting no change", "least_change_taken_as_resolved": "0.45 eV"}}}, "warnings": ["Nothing tests how far the two crystals would react in time, or whether this interface could be grown. Other faces, endings or oxygen contents can give very different values."], "caution": "Some of these results are doubtful; see the notes after them.", "substrate": {"formula": "TiRu", "space_group": "Pm-3m", "lattice_lengths_A": [3.064, 3.064, 3.064], "face": "(110)", "cells_in_the_ending": 1, "outer_planes_before_relaxing": "TiRu, TiRu at 2.2 Å", "on_the_relaxed_bare_face": "each element's outermost atom lies at a depth of 0.0 Å for Ti and 0.2 Å for Ru", "bare_work_function_eV": 4.62}, "film": {"formula": "WTe2", "space_group": "Pmn2_1", "lattice_lengths_A": [3.497, 6.279, 14.387], "face": "(001)", "cells_in_the_ending": 1, "outer_planes_before_relaxing": "Te, Te at 0.6 Å, W₂ at 2.1 Å", "on_the_relaxed_bare_face": "each element's outermost atom lies at a depth of 0.0 Å for Te and 2.0 Å for W", "note": "The lattice lengths are the unstrained crystal's, and the bare levels the strained film's.", "bare_work_function_eV": 4.46}, "fit": "3 cells of WTe₂(001) on 5 of TiRu(110), with [110] along [1-1-2], in 66.4 Å² and 96 atoms; the film is strained by +4.8% and −3.9% in the plane and +0.6% along its normal", "values": {"work_of_separation_J_per_m2": 1.68, "shortest_distance_across_A": 2.53, "contact_potential_eV": -0.16}, "standard_errors": {}, "definitions": {"work_of_separation_J_per_m2": "The energy to part the interface into two relaxed slabs, with the film still strained.", "shortest_distance_across_A": "The shortest distance between an atom of the substrate and one of the film.", "contact_potential_eV": "The film's work function less the substrate's, on the bare faces that join."}, "search": ["the learned potential PET-MAD, with D3's dispersion, relaxed 32 placings, and has a work of separation of 2.04 J/m² for this one", "TiRu ends, before relaxing and in one cell of its face, in TiRu, TiRu at 2.2 Å", "WTe₂ ends, before relaxing and in one cell of its face, in Te, Te at 0.6 Å, W₂ at 2.1 Å"], "other_endings": [], "bonding": "shortest distance across 2.53 Å (Te–Ru, the film's atom first); contacts within 1.17 times their covalent radii and 0.7 Å of both atoms' shortest: Te–Ru 7.5 per nm² at 2.53–2.82 Å, Te–Ti 13.6 per nm² at 2.74–3.47 Å", "structure": {"cell_A": [[-6.127, 4.333, 0.0], [-3.064, -8.665, 0.0], [0.0, 0.0, 38.4]], "symbols": "Ti Ru Ti Ru Ti Ru Ti Ru Ti Ru Ti Ru Ti Ru Ti Ru Ti Ru Ti Ru Ti Ru Ti Ru Ti Ru Ti Ru Ti Ru Ti Ru Ti Ru Ti Ru Ti Ru Ti Ru Ti Ru Ti Ru Ti Ru Ti Ru Ti Ru Ti Ru Ti Ru Ti Ru Ti Ru Ti Ru Te Te W W Te Te Te Te W W Te Te Te Te W W Te Te Te Te W W Te Te Te Te W W Te Te Te Te W W Te Te", "substrate_atoms": 60, "positions_from_the_learned_potential_A": [[-6.12, -2.17, 7.05], [-4.59, -4.34, 7.21], [-6.12, -4.33, 9.18], [-4.59, -2.17, 9.24], [-6.13, -2.17, 11.39], [-4.59, -4.33, 11.41], [-6.13, -4.34, 13.53], [-4.59, -2.17, 13.54], [-6.13, -2.18, 15.69], [-4.6, -4.34, 15.74], [-6.1, -4.36, 18.01], [-4.6, -2.19, 17.69], [-6.12, 2.17, 7.05], [-4.59, -0.0, 7.21], [-6.12, -0.0, 9.18], [-4.59, 2.17, 9.24], [-6.13, 2.17, 11.39], [-4.59, -0.0, 11.41], [-6.13, 0.0, 13.53], [-4.6, 2.17, 13.54], [-6.14, 2.13, 15.72], [-4.61, 0.02, 15.72], [-6.19, 0.01, 17.92], [-4.59, 2.18, 17.85], [-3.06, -2.17, 7.05], [-7.65, -0.0, 7.21], [-3.06, -4.33, 9.18], [-1.53, -2.17, 9.24], [-3.07, -2.17, 11.39], [-7.66, -0.0, 11.41], [-3.07, -4.33, 13.54], [-1.53, -2.17, 13.55], [-3.05, -2.19, 15.72], [-1.53, -4.33, 15.74], [-3.09, -4.32, 18.01], [-1.54, -2.17, 17.82], [-6.12, -6.5, 7.05], [-1.52, -0.0, 7.21], [-3.06, -0.0, 9.18], [-4.59, -6.5, 9.24], [-3.07, 2.17, 11.39], [-1.53, -0.0, 11.41], [-3.07, 0.01, 13.54], [-4.6, -6.5, 13.55], [-6.12, -6.47, 15.75], [-1.54, -0.0, 15.73], [-3.15, 0.04, 17.81], [-4.59, -6.49, 17.81], [-3.06, -6.5, 7.05], [-7.65, -4.34, 7.21], [-9.19, -4.33, 9.18], [-7.66, -2.17, 9.24], [-3.07, -6.5, 11.39], [-7.66, -4.33, 11.41], [-6.13, 4.33, 13.54], [-7.66, -2.16, 13.54], [-3.08, -6.46, 15.72], [-7.65, -4.35, 15.71], [-9.11, -4.36, 17.73], [-7.66, -2.16, 17.72], [-6.4, 2.27, 31.35], [-3.32, -7.13, 30.77], [-5.16, 3.62, 29.38], [-5.58, 0.83, 29.2], [-1.29, 0.02, 27.82], [-4.34, 2.18, 27.22], [-8.55, -4.34, 24.13], [-5.46, 0.75, 23.59], [-0.56, -1.37, 22.15], [-3.41, -7.27, 22.05], [-4.49, 2.21, 20.54], [-1.43, 0.04, 19.99], [-3.33, -3.51, 31.35], [-3.32, 0.09, 30.77], [-2.1, -2.16, 29.38], [-2.51, -4.94, 29.2], [-4.35, -1.42, 27.82], [-1.27, -3.59, 27.22], [-2.43, -1.47, 24.1], [-2.42, -5.11, 23.53], [-3.65, -2.87, 22.16], [-3.25, 0.01, 21.98], [-1.4, -3.51, 20.55], [-4.48, -1.45, 20.09], [-6.4, -4.96, 31.35], [-6.39, -1.36, 30.77], [-5.16, -3.6, 29.38], [-5.58, -6.39, 29.2], [-7.41, -2.86, 27.82], [-4.34, -5.04, 27.22], [-5.49, -2.92, 24.12], [-5.55, -6.5, 23.58], [-6.74, -4.28, 22.13], [-6.22, -1.36, 22.05], [-4.5, -5.06, 20.58], [-7.63, -2.68, 20.21]], "relaxed_positions_A": [[-6.12, -2.17, 7.05], [-4.59, -4.34, 7.21], [-6.12, -4.33, 9.18], [-4.59, -2.17, 9.24], [-6.13, -2.17, 11.39], [-4.59, -4.33, 11.41], [-6.12, -4.34, 13.55], [-4.59, -2.17, 13.55], [-6.13, -2.18, 15.72], [-4.59, -4.33, 15.73], [-6.06, -4.32, 18.1], [-4.58, -2.21, 17.74], [-6.12, 2.17, 7.05], [-4.59, -0.0, 7.21], [-6.12, -0.0, 9.18], [-4.59, 2.17, 9.24], [-6.13, 2.17, 11.39], [-4.59, -0.0, 11.41], [-6.13, -0.0, 13.55], [-4.6, 2.16, 13.55], [-6.13, 2.15, 15.72], [-4.6, 0.02, 15.73], [-6.14, 0.02, 17.92], [-4.58, 2.16, 17.83], [-3.06, -2.17, 7.05], [-7.65, -0.0, 7.21], [-3.06, -4.33, 9.18], [-1.53, -2.17, 9.24], [-3.07, -2.17, 11.39], [-7.66, -0.0, 11.41], [-3.07, -4.33, 13.56], [-1.53, -2.16, 13.55], [-3.06, -2.19, 15.73], [-1.53, -4.33, 15.73], [-3.12, -4.33, 18.02], [-1.51, -2.17, 17.83], [-6.12, -6.5, 7.05], [-1.52, -0.0, 7.21], [-3.06, -0.0, 9.18], [-4.59, -6.5, 9.24], [-3.07, 2.17, 11.39], [-1.53, -0.0, 11.41], [-3.06, 0.0, 13.56], [-4.6, -6.5, 13.55], [-6.14, -6.46, 15.75], [-1.52, -0.03, 15.72], [-3.05, 0.05, 17.85], [-4.59, -6.46, 17.76], [-3.06, -6.5, 7.05], [-7.65, -4.34, 7.21], [-9.19, -4.33, 9.18], [-7.66, -2.17, 9.24], [-3.07, -6.5, 11.39], [-7.66, -4.33, 11.41], [-6.12, 4.33, 13.56], [-7.66, -2.17, 13.54], [-3.08, -6.48, 15.71], [-7.65, -4.33, 15.73], [-9.16, -4.4, 17.84], [-7.65, -2.15, 17.73], [-6.01, 2.56, 31.46], [-2.94, -6.84, 30.88], [-4.78, 3.91, 29.49], [-5.19, 1.13, 29.31], [-0.9, 0.31, 27.93], [-3.95, 2.47, 27.33], [-8.35, -3.78, 24.27], [-5.32, 1.31, 23.61], [-0.37, -0.78, 22.22], [-3.09, -6.64, 22.19], [-4.32, 2.73, 20.57], [-1.28, 0.82, 20.15], [-2.95, -3.22, 31.46], [-2.94, 0.38, 30.88], [-1.71, -1.86, 29.49], [-2.13, -4.65, 29.31], [-3.97, -1.13, 27.93], [-0.89, -3.3, 27.33], [-2.19, -0.84, 24.25], [-2.16, -4.47, 23.65], [-3.22, -2.2, 22.22], [-3.12, 0.52, 22.08], [-1.18, -2.91, 20.53], [-4.25, -0.99, 20.09], [-6.01, -4.66, 31.46], [-6.0, -1.07, 30.88], [-4.78, -3.31, 29.49], [-5.19, -6.1, 29.31], [-7.03, -2.57, 27.93], [-3.95, -4.75, 27.33], [-5.22, -2.44, 24.08], [-5.41, -5.95, 23.65], [-6.68, -3.82, 22.2], [-6.02, -0.87, 22.07], [-4.22, -4.42, 20.77], [-7.41, -2.21, 20.24]], "largest_force_eV_per_A": 0.072}, "notes_on_the_results": {"warnings": ["WTe₂ has few states at its Fermi level, which its faces, strain or doping can therefore move, and it's calculated without spin–orbit coupling."]}, "run_times": ["structure search with the learned potential PET-MAD and D3 (96 atoms): 110 s on 16 vCPUs (Intel Xeon).", "r²SCAN+rVV10 relaxation of a slab in our DFT code, 3 runs (36 to 96 atoms): 67 to 1,239 s each on 16 vCPUs (Intel Xeon).", "r²SCAN+rVV10 single point of a slab in our DFT code (96 atoms): 568 s on 60 vCPUs (Intel Xeon).", "r²SCAN+rVV10 single point of a slab in our DFT code, 2 runs (36 to 60 atoms): 102 to 238 s each on 16 vCPUs (Intel Xeon)."]}